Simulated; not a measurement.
{"formula": "BiRhTe", "space_group": "P2_1/c", "property": "electric field gradients and quadrupole couplings", "method": {"name": "r²SCAN", "program": "dft", "known_error": "In our tests on 74 crystals, 83 quadrupole couplings of various elements lay typically 10% from the measured ones, and within 25% four times in five, though small ones can be far off."}, "notes": ["The gradients are for atoms at rest. Vzz is the tensor's principal value of largest size. A coupling is the size of eQVzz/h, for the isotope's tabulated quadrupole moment Q (Stone, IAEA, INDC(NDS)-0833, 2021, and for Bi arXiv:2503.19488). The gradients are calculated with harder PAW data than usual, which can change the gradients at elements other than Bi by about a tenth.", "Spin–orbit coupling is left out, which can move the gradients at and beside Bi and Te. In our tests it moved some heavy elements' by next to nothing, and Bi's in Bi₂Se₃ by over half."], "caution": "Some of these results are doubtful; see the notes after them.", "structure": {"cell": {"a": 6.836, "b": 6.565, "c": 6.847, "beta": 106.83}, "sites": [["Bi", "4e", 0.1386, 0.1389, 0.3622], ["Rh", "4e", 0.258, 0.5052, 0.2538], ["Te", "4e", 0.3557, 0.6327, 0.6416]], "relaxed_in": "r²SCAN", "starting_structure": "a calculated one from the Alexandria database"}, "values": {"sites": {"Bi": {"Vzz_1e21_V_per_m2": 69.7, "asymmetry": 0.12, "Vzz_axis": "towards a neighbouring Te", "isotope": "209Bi", "quadrupole_coupling_size_MHz": 712, "highest_NQR_line_MHz": 118}, "Rh": {"Vzz_1e21_V_per_m2": -1.41, "asymmetry": 0.44}, "Te": {"Vzz_1e21_V_per_m2": -8.27, "asymmetry": 0.87}}}, "ground_state": {"method": "r²SCAN", "program": "dft", "energy_above_hull_meV_per_atom": 6, "magnetic_order": "none"}, "notes_on_the_results": {"notes": ["Among the atoms of Bi, Vzz lies along 2 different directions.", "By Löwdin's projections, Bi's p orbital along the axis of Vzz holds 0.86 electrons, and the two across it 1.12 each on average. These counts move charge from anions to cations, so they compare only between sites with like neighbours, and to about 0.03 electron. In our tests such counts followed large changes of a gradient, but not always those of about 10%.", "At Rh and Te, a coarser mesh of k-points may change the gradient by up to a quarter, or by 0.04 × 10²¹ V/m² where it is small.", "Where the asymmetry is near 1, Vzz's sign and axis say little.", "The remaining notes are on the crystal's structure and ground state.", "The crystal lies 6 meV per atom above another structure of this formula, one from the Materials Project in space group P2_13."]}, "run_times": {"this_property": ["r²SCAN single point with electric field gradients, 2 runs (12 atoms, 800 eV cutoff): 52 s (288 k-points) and 1.8 min (640 k-points) on 16 vCPUs (Intel Xeon).", "r²SCAN single point (12 atoms, 288 k-points): 34 s on 16 vCPUs (Intel Xeon).", "Together these used 52 vCPU-minutes."]}}